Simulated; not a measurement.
{"formula": "YbPO4", "space_group": "I4_1/amd", "property": "relaxed structure and ground state", "method": {"name": "r²SCANh", "program": "dft", "in_general": "The crystal is relaxed with density functional theory in a plane-wave PAW code, using r²SCANh, a hybrid of r²SCAN with a tenth of exact exchange, with spin. DFT starts from a learned potential's guess (PET-MAD or PET-OMat) where that lies near the starting structure, and from the starting structure too where the guess goes far. A few collinear magnetic orders are tried wherever a moment survives, and the relaxation keeps the starting symmetry unless such an order lowers it. All this is at 0 K, for perfectly ordered crystals, without zero-point energy, spin–orbit coupling, a Hubbard U or long-range dispersion forces. Here r²SCAN relaxes each crystal first and searches its magnetic orders. r²SCANh then relaxes it again on a coarser k-mesh, and its energy is corrected to the usual mesh by the change that r²SCAN shows between the two. That leaves an error of about 2 meV per atom in an insulator, and up to 20 in a metal. Where both functionals give a crystal no moments and a gap of over 0.15 eV, and r²SCAN shows that the coarser mesh displaces its structure, that is corrected in the same way."}, "notes": ["Yb's 4f electrons are in the valence. Functionals often place such levels poorly, and we haven't tested r²SCANh on them."], "caution": "Some of these results are doubtful; see the notes after them.", "structure": {"origin_choice": 2, "cell": {"a": 6.816, "c": 5.957}, "sites": [["Yb", "4a", 0, 0.75, 0.125], ["P", "4b", 0, 0.25, 0.375], ["O", "16h", 0, 0.0742, 0.2137]], "relaxed_in": "r²SCANh", "starting_structure": "a measured one from the Crystallography Open Database", "before_relaxation": {"space_group": "I4_1/amd", "origin_choice": 2, "cell": {"a": 6.809, "c": 5.964}, "sites": [["Yb", "4a", 0, 0.75, 0.125], ["P", "4b", 0, 0.25, 0.375], ["O", "16h", 0, 0.074, 0.215]]}}, "values": {"volume_Å3_per_atom": 11.53, "density_g_per_cm3": 6.43, "formation_energy_eV_per_atom": -3.18, "band_gap_eV": 3.17, "least_direct_gap_eV": 3.21, "magnetic_order": "antiferromagnetic", "net_spin_moment_μB_per_formula_unit": 0.0, "largest_atomic_spin_moment_μB": 0.99}, "measured": ["Measured at an unlisted temperature: a = 6.809 Å and c = 5.964 Å (Ni et al., American Mineralogist 80, 21, 1995; COD 9001660). The relaxed volume is 0.1% larger. In the measured cell, the relaxed fractional coordinates put every atom within 0.01 Å of its measured place."], "notes_on_the_results": {"notes": ["Relaxed YbPO₄: space group I4_1/amd, 12 atoms in the primitive cell, 11.53 Å³ per atom, 6.43 g/cm³", "Neighbours: Yb has 8 O (4 at 2.27 and 4 at 2.35 Å) [distorted YbO₈ triangular dodecahedron]. P has 4 O at 1.54 Å. O has 1 P at 1.54 Å and 2 Yb at 2.27 and 2.35 Å. The shortest Yb–Yb distance is 3.72 Å.", "Formation energy: −3.180 eV per atom, from fcc Yb (space group Fm-3m), black P (space group Cmce; measured enthalpies usually start from red P or else from white P, which lies higher) and O₂ molecules.", "Magnetism: antiferromagnetic, with no net moment. Spins are opposed in 1/4 of the Yb–Yb pairs at 3.72 Å. The spins form (101) layers 1.1 to 3.4 Å apart, two up and two down. The moments within atomic spheres, whose radii are about 0.4 of each atom's shortest bond and so grow with it, are Yb ±0.99 μB. This order is the lowest that a search in r²SCAN found from 17 collinear starts. r²SCANh didn't give both parallel and opposed spins in states that can be compared, so no energy between orders is given. In r²SCAN itself, the best order with opposed spins lies 3.1 meV per Yb below parallel spins.", "This order shifts atoms by up to 0.01 Å, which is averaged out in the structure above.", "r²SCANh began from r²SCAN's result, and ran on a coarser k-mesh. r²SCAN doesn't end in one state on that mesh and on the usual one, so it can't correct the energy for that mesh, which may leave it off by a few meV per atom.", "r²SCAN had relaxed the crystal to 11.59 Å³ per atom.", "Band gap (r²SCANh): 3.17 eV, indirect. The least direct gap is 3.21 eV. That is in the zone of the magnetic cell, which is twice as large as the crystal's primitive cell and folds its bands. On this structure r²SCAN's gap is 0.36 eV, and its least direct gap is 0.38 eV."]}, "run_times": {"this_calculation": ["r²SCAN single point, 17 runs: from 4 s (12 atoms, 5×5×5 k-mesh, light settings) to 70 s (12 atoms, 5×5×5 k-mesh, spin-polarised, light settings) on 4 vCPUs (AMD EPYC), summing to 6.2 min.", "r²SCAN single point, 10 runs (spin-polarised): from 8 s (24 atoms, 72 k-points, light settings) to 4.7 min (24 atoms, 128 k-points) on 16 vCPUs, summing to 14 min.", "r²SCAN relaxation, 7 runs (spin-polarised): from 56 s (12 atoms, 5×5×5 k-mesh, 12 steps) to 18 min (24 atoms, 60 k-points, 10 steps) on 16 vCPUs, summing to 44 min.", "r²SCAN relaxation (24 atoms, 144 k-points, spin-polarised, 7 steps): 7.6 min on 32 vCPUs (AMD EPYC).", "r²SCAN relaxation, with its SCF unconverged, 2 runs (24 atoms, 75 k-points, spin-polarised): 61 s to 1.9 min each on 16 vCPUs (AMD EPYC).", "r²SCANh single point, 3 runs (24 atoms, spin-polarised): from 5.0 min (30 k-points) to 14 min (32 k-points) on 16 vCPUs (AMD EPYC), summing to 31 min.", "r²SCANh relaxation, 2 runs (24 atoms, 32 k-points, spin-polarised, 6 steps): 16 to 30 min each on 16 vCPUs (AMD EPYC).", "r²SCAN single point, with its SCF unconverged (24 atoms, 32 k-points, spin-polarised): 3.1 min on 4 vCPUs (AMD EPYC).", "r²SCAN single point with band energies, 3 runs (24 atoms, 128 k-points, spin-polarised): from 2.7 min (bands at 52 k-points) to 4.7 min (bands at 134 k-points) on 16 vCPUs, summing to 10 min.", "r²SCANh single point with band energies (24 atoms, 30 k-points, bands at 6 k-points, spin-polarised): 9.4 min on 16 vCPUs (Intel Xeon).", "Together these used 47 vCPU-hours."]}}